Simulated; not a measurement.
{"formula": "Y4MnSe7", "space_group": "Cm", "property": "electric field gradients and quadrupole couplings", "method": {"name": "r²SCAN+rVV10", "program": "dft", "known_error": "In our tests on 74 crystals, none a known magnet or with a U, 83 quadrupole couplings lay typically 10% from the measured ones, but small ones can be far off, and in four salts with nearly degenerate d orbitals Fe's Mössbauer splittings were mostly 1.6 to 3 times too large."}, "notes": ["The gradients are for atoms at rest. Vzz is the tensor's principal value of largest size. A coupling is the size of eQVzz/h, for the isotope's tabulated quadrupole moment Q (Stone, IAEA, INDC(NDS)-0833, 2021). A site's number counts its element's sites in the structure's order.", "The gradients are those of the magnetic state, whose order, uneven filling of the orbitals or slight distortion can give a site a gradient or an asymmetry that the structure's symmetry forbids. Where it makes a site's atoms differ, the largest is given. An NQR line leaves out the hyperfine field of that order, which would split it.", "The remaining notes are on the crystal's structure and ground state.", "Without a U, the gap in r²SCAN+rVV10 of a compound with moments on an open d shell can be several times too narrow.", "r²SCAN+rVV10 can choose the wrong magnetic order, or give one to a crystal that really has none."], "caution": "Some of these results are doubtful; see the notes after them.", "values": {"sites": {"Y1": {"Vzz_1e21_V_per_m2": -3.41, "asymmetry": 0.03}, "Y2": {"Vzz_1e21_V_per_m2": -1.85, "asymmetry": 0.15}, "Y3": {"Vzz_1e21_V_per_m2": -4.39, "asymmetry": 0.9}, "Y4": {"Vzz_1e21_V_per_m2": 5.89, "asymmetry": 0.67}, "Mn": {"Vzz_1e21_V_per_m2": -1.87, "asymmetry": 0.18, "Vzz_axis": "towards a neighbouring Se", "isotope": "55Mn", "quadrupole_coupling_size_MHz": 14.9, "highest_NQR_line_MHz": 4.44}, "Se1": {"Vzz_1e21_V_per_m2": 5.89, "asymmetry": 0.25}, "Se2": {"Vzz_1e21_V_per_m2": -10.3, "asymmetry": 0.11}, "Se3": {"Vzz_1e21_V_per_m2": -3.95, "asymmetry": 0.31}, "Se4": {"Vzz_1e21_V_per_m2": -2.58, "asymmetry": 0.3}, "Se5": {"Vzz_1e21_V_per_m2": -4.62, "asymmetry": 0.05}, "Se6": {"Vzz_1e21_V_per_m2": -4.22, "asymmetry": 0.43}, "Se7": {"Vzz_1e21_V_per_m2": 4.29, "asymmetry": 0.86}}}, "structure": {"cell": {"a": 13.043, "b": 3.947, "c": 11.974, "beta": 105.32}, "sites": [["Y", "2a", 0, 0, 0], ["Y", "2a", 0.121, 0, 0.4387], ["Y", "2a", 0.307, 0, 0.2], ["Y", "2a", 0.6928, 0, 0.794], ["Mn", "2a", 0.8901, 0, 0.5827], ["Se", "2a", 0.0354, 0, 0.7819], ["Se", "2a", 0.2757, 0, 0.6528], ["Se", "2a", 0.3383, 0, 0.9529], ["Se", "2a", 0.5096, 0, 0.5215], ["Se", "2a", 0.6612, 0, 0.0563], ["Se", "2a", 0.7516, 0, 0.3659], ["Se", "2a", 0.967, 0, 0.2224]], "relaxed_in": "r²SCAN+rVV10", "starting_structure": "a guess, made by putting other elements into another crystal's structure, and relaxing or resizing it with learned potentials"}, "ground_state": {"method": "r²SCAN+rVV10", "program": "dft", "energy_above_hull_meV_per_atom": 22, "magnetic_order": "antiferromagnetic"}, "notes_on_the_results": {"notes": ["By Löwdin's projections, Mn's d orbitals hold 5.34 electrons, and dxy + dx²−y² − (dxz + dyz)/2 − dz² is −0.02, with z along the axis of Vzz. These counts move charge from anions to cations, so they compare only between sites with like neighbours, and to about 0.03 electron. A positive imbalance makes Vzz more positive, but uneven p orbitals, which aren't counted, often outweigh it.", "Where the asymmetry is near 1, Vzz's sign and axis say little."]}, "run_times": {"this_property": ["r²SCAN+rVV10 single point with electric field gradients (24 atoms, 80 k-points, spin-polarised): 2.3 min on 16 vCPUs (AMD EPYC).", "r²SCAN+rVV10 single point (24 atoms, 80 k-points, spin-polarised): 2.3 min on 16 vCPUs (AMD EPYC).", "Together these used 74 vCPU-minutes."]}}